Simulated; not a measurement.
{"formula": "Rb2NaBiF6", "space_group": "Fm-3m", "property": "Seebeck coefficient against doping and temperature", "of": {"carriers": "holes"}, "method": {"name": "Boltzmann equation at a constant relaxation time, on r²SCAN's bands with spin–orbit coupling", "program": "The DFT code and BoltzTraP2 26.3.1", "known_error": "In our only tests with gaps over 1 eV in r²SCAN, on three oxides and TiCoSb, whose gaps reach 2.2 eV, it fell short of all 14 measured coefficients, typically by a third."}, "notes": ["BoltzTraP2 interpolated the bands from 54 k-points that symmetry leaves distinct, and misses further points near the edges by about 1 meV.", "Each mass is that of one parabolic band with as many holes and the same conductivity or Seebeck coefficient.", "While one sign of carrier conducts, the coefficient depends on how the relaxation time changes with energy, and not on its length. The second set of values has scattering in proportion to the density of states, which in doped crystals missed measurements by more, nearly always falling short, and sometimes had the wrong sign.", "Doping only moves the Fermi level in the static crystal's bands, which is crude at 10²¹ per cm³. Phonon drag and polarons are left out, and whether the crystal can be so doped or so heated isn't calculated.", "The remaining notes are on the crystal's structure and ground state.", "Without spin–orbit coupling, the gap in r²SCAN of a compound of Pb, Bi or Po can be far wider than the real one, as it is in PbTe and Bi₂Te₃.", "With spin–orbit coupling a gap in r²SCAN is usually too narrow, so it needn't be nearer the real one than the gap without."], "caution": "Some of these results are doubtful; see the notes after them.", "values": {"net_doping_per_cm3": [1e+18, 1e+19, 1e+20, 1e+21], "seebeck_coefficient_microvolt_per_K": {"300 K": [809, 610, 412, 210], "600 K": [832, 634, 435, 232], "900 K": [839, 640, 441, 238]}, "seebeck_coefficient_with_scattering_by_density_of_states_microvolt_per_K": {"300 K": [850, 652, 454, 257], "600 K": [898, 700, 501, 300], "900 K": [906, 708, 509, 306]}, "conductivity_over_relaxation_time_1e18_per_ohm_m_s": {"300 K": [0.0044, 0.044, 0.44, 4.3], "600 K": [0.004, 0.04, 0.4, 3.9], "900 K": [0.0037, 0.037, 0.37, 3.6]}, "fermi_level_below_the_valence_band_top_eV": {"300 K": [-0.19, -0.13, -0.07, -0.01], "600 K": [-0.42, -0.3, -0.18, -0.05], "900 K": [-0.65, -0.47, -0.29, -0.1]}, "conductivity_mass_in_electron_masses": {"300 K": [6.4, 6.4, 6.4, 6.5], "600 K": [7.0, 7.0, 7.0, 7.1], "900 K": [7.6, 7.6, 7.6, 7.8]}, "seebeck_mass_in_electron_masses": {"300 K": [11, 11, 11, 10], "600 K": [6.9, 6.9, 6.8, 6.3], "900 K": [4.8, 4.8, 4.8, 4.4]}, "highest_power_factor_over_relaxation_time_1e10_W_per_m_K2_s": {"300 K": 19, "600 K": 21, "900 K": 21}, "doping_at_that_power_factor_per_cm3": {"300 K": 1e+21, "600 K": 1e+21, "900 K": 1e+21}, "seebeck_coefficient_at_that_power_factor_microvolt_per_K": {"300 K": 210, "600 K": 232, "900 K": 238}, "gap_of_these_bands_eV": 4.46}, "structure": {"cell": {"a": 8.983}, "sites": [["Rb", "8c", 0.25, 0.25, 0.25], ["Na", "4a", 0, 0, 0], ["Bi", "4b", 0.5, 0.5, 0.5], ["F", "24e", 0.2496, 0, 0]], "relaxed_in": "r²SCAN", "starting_structure": "a measured one from the Crystallography Open Database"}, "ground_state": {"method": "r²SCAN", "program": "dft", "energy_above_hull_meV_per_atom": 16, "magnetic_order": "none"}, "notes_on_the_results": {"notes": ["The holes are so heavy that they may hop rather than move in bands, which the calculation assumes.", "The bands have a gap of 4.46 eV, against a gap of 5.53 eV without spin–orbit coupling.", "Within 0.3 eV of their top, the valence bands have maxima at W (one valley). Valleys with a barrier of under 15 meV between them count as one.", "The highest power factor is sought among the dopings of 10¹⁷ to 10²¹ per cm³ that give the coefficient the carriers' own sign, and leave the Fermi level within 0.5 eV of the gap. At 300, 600 and 900 K it is still rising at one of those limits."]}, "run_times": {"this_property": ["r²SCAN+SOC single point with band energies, 2 runs (10 atoms, 4×4×4 k-mesh): 6 s (bands at 16 k-points) and 14 s (bands at 78 k-points) on 16 vCPUs (AMD EPYC).", "BoltzTraP2, band interpolation and Boltzmann transport (10 atoms, 2 bands, 54 irreducible k-points): 3 s on 4 vCPUs (Intel Xeon).", "BoltzTraP2, band interpolation and search for valleys (10 atoms, 2 bands, 54 irreducible k-points): 2 s on 4 vCPUs (Intel Xeon).", "Together these used 5.7 vCPU-minutes."]}}